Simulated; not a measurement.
{"formula": "Lu3PtAl3Si2", "space_group": "P-62m", "property": "relaxed structure and formation energy", "method": {"name": "r²SCAN", "program": "dft", "known_error": "On alloys and other crystals with few anions or none in our tests, it missed measured formation enthalpies by 0.05 eV per atom and volumes by 1.5% on average. Its competing phases and elements may have used any of our builds. Put on one zero, their energies agreed within 0.13 meV per atom in nine of ten, but about one magnetic run in fifty ended in another state."}, "notes": ["A learned potential took the relaxation's first steps, and DFT finished it. No distortion of lower symmetry was looked for, except any that an order of spins or orbitals brings, so the crystal may be unstable against one.", "The values with spin–orbit coupling rest on a further run, with no atom moved. All the others leave it out.", "The hull is built from a list of measured and predicted phases of these elements, in the same method. Most of those were relaxed by a learned potential and then loosely by DFT, which in a few left the potential's cell as it was.", "In our tests the cohesive energies of 22 transition metals missed by 0.4 eV per atom on average, and a compound carries its elements' errors in proportion.", "The states at the Fermi level are averaged over about 0.1 eV.", "The formation energy is relative to hcp Lu (ferromagnetic in r²SCAN, unlike the real metal; the moments lower that metal by about 25 meV per Lu atom), fcc Pt, fcc Al and diamond Si.", "Our list of phases has no other structure of this formula, so none was compared."], "structure": {"cell": {"a": 6.752, "c": 4.152}, "sites": [["Lu", "3f", 0.4189, 0, 0], ["Pt", "1a", 0, 0, 0], ["Al", "3g", 0.7613, 0, 0.5], ["Si", "2d", "1/3", "2/3", 0.5]], "relaxed_in": "r²SCAN", "before_relaxation": {"source": "a calculated one from the Open Quantum Materials Database", "space_group": "P-62m", "cell": {"a": 6.793, "c": 4.178}, "sites": [["Lu", "3f", 0.418, 0, 0], ["Pt", "1a", 0, 0, 0], ["Al", "3g", 0.7606, 0, 0.5], ["Si", "2d", "1/3", "2/3", 0.5]]}}, "values": {"formation_energy_eV_per_atom": -0.925, "energy_above_hull_meV_per_atom": 0, "cohesive_energy_eV_per_atom": 5.23, "band_gap_eV": 0.0, "states_at_fermi_level_per_eV_per_atom": 0.35, "unenhanced_sommerfeld_coefficient_mJ_per_K2_per_mol_of_atoms": 0.83, "density_g_per_cm3": 8.68, "volume_Å3_per_atom": 18.21, "magnetic_order": "none", "formation_energy_with_spin_orbit_eV_per_atom": -0.925, "band_gap_with_spin_orbit_eV": 0.0, "states_at_fermi_level_with_spin_orbit_per_eV_per_atom": 0.36, "dimensions_of_bonding": 3, "is_polar": false, "nearest_neighbours_Å": {"Al–Si": 2.63, "Pt–Al": 2.63, "Lu–Pt": 2.83}, "neighbours": {"Lu": "1 Pt at 2.83 Å, 4 Si at 2.90 Å, 6 Al (2 at 3.11 and 4 at 3.22 Å) and 4 Lu at 3.51 Å", "Pt": "6 Al at 2.63 Å and 3 Lu at 2.83 Å", "Al": "2 Pt at 2.63 Å, 2 Si at 2.63 Å, 2 Al at 2.79 Å and 6 Lu (2 at 3.11 and 4 at 3.22 Å)", "Si": "3 Al at 2.63 Å and 6 Lu at 2.90 Å"}, "shortest_distances_of_other_pairs_Å": {"Si–Si": 3.9}, "lowest_mixture_of_other_formulas": [{"formula": "LuSi", "space_group": "Cmcm", "share_of_atoms": 0.444, "formation_energy_eV_per_atom": -0.848, "structure_is_from": "the Materials Project"}, {"formula": "Lu4Pt9Al24", "space_group": "P-1", "share_of_atoms": 0.257, "formation_energy_eV_per_atom": -0.963, "structure_is_from": "the Materials Project"}, {"formula": "LuPtAl2", "space_group": "Cmcm", "share_of_atoms": 0.194, "formation_energy_eV_per_atom": -1.062, "structure_is_by_analogy": true}, {"formula": "LuAl2", "space_group": "Fd-3m", "share_of_atoms": 0.104, "formation_energy_eV_per_atom": -0.543, "structure_is_from": "the Materials Project"}], "energy_above_that_mixture_meV_per_atom": -37}, "notes_on_the_results": {"notes": ["The relaxed crystal is itself among the listed phases, one from OQMD.", "No lower state came from starting with parallel spins."]}, "run_times": {"relaxation_and_ground_state": ["The learned potential PET-MAD, first guess at the structure, which DFT may not use (9 atoms): 26 s on 4 vCPUs (AMD EPYC).", "r²SCAN single point, 5 runs (9 atoms): from 8 s (243 k-points, light settings) to 26 s (243 k-points, spin-polarised, light settings) on 4 vCPUs (Intel Xeon), summing to 89 s.", "r²SCAN relaxation (9 atoms, 324 k-points, 5 steps): 24 s on 4 vCPUs (Intel Xeon).", "r²SCAN single point with band energies (9 atoms, 360 k-points, bands at 134 k-points): 13 s on 16 vCPUs (Intel Xeon).", "r²SCAN single point with density of states (9 atoms, 175 k-points, 1,400-point k-mesh for the density of states): 29 s on 4 vCPUs (Intel Xeon).", "r²SCAN+SOC single point with density of states (9 atoms, 175 k-points, 1,400-point k-mesh for the density of states): 49 s on 16 vCPUs (Intel Xeon).", "Together these used 28 vCPU-minutes."]}}